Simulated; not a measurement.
{"formula": "Y2S3", "space_group": "P2_1/m", "property": "the gap and the moments in a hybrid functional", "method": {"name": "a hybrid functional, starting from the crystal as relaxed in r²SCAN", "program": "dft", "settings": {"hybrid": "B3LYP"}, "run_in": "B3LYP", "as_run": ["The DFT code calculated the crystal as relaxed in r²SCAN, with no atom moved, in B3LYP, which has 20% exact exchange at every range, with parameters fitted to molecules."], "in_general": "Bands and any moments are made self-consistent in the hybrid from the ground state's magnetic order, with atoms held and without spin–orbit coupling. The less a crystal screens, the more exact exchange it needs. In our tests against 125 nonmagnetic solids' measured gaps, HSE06 was mostly nearer where PBE0 gave under 5 eV, which averaged 0.5 too wide. PBE0 was nearer above. Beyond 6.5 eV both fell short. The DFT code gives the levels and the moments, and our own scripts find the band edges among them."}, "notes": ["The DFT code calculated the crystal as relaxed in r²SCAN, with no atom moved, in B3LYP, which has 20% exact exchange at every range, with parameters fitted to molecules."], "structure": {"cell": {"a": 10.201, "b": 4.033, "c": 17.646, "beta": 98.63}, "sites": [["Y", "2e", 0.013, 0.25, 0.101], ["Y", "2e", 0.3112, 0.25, 0.4798], ["Y", "2e", 0.3126, 0.25, 0.7796], ["Y", "2e", 0.3757, 0.25, 0.0699], ["Y", "2e", 0.6702, 0.25, 0.7185], ["Y", "2e", 0.9513, 0.25, 0.3852], ["S", "2e", 0.1323, 0.25, 0.9687], ["S", "2e", 0.1816, 0.25, 0.3184], ["S", "2e", 0.2306, 0.25, 0.6273], ["S", "2e", 0.4484, 0.25, 0.9248], ["S", "2e", 0.4928, 0.25, 0.2319], ["S", "2e", 0.5491, 0.25, 0.5757], ["S", "2e", 0.7897, 0.25, 0.8687], ["S", "2e", 0.8619, 0.25, 0.2177], ["S", "2e", 0.8844, 0.25, 0.5327]], "relaxed_in": "r²SCAN", "starting_structure": "a measured one from the Crystallography Open Database"}, "values": {"band_gap_by_B3LYP_in_eV": 2.85}, "notes_on_the_results": {"notes": ["Band gap (B3LYP): 2.85 eV, direct, at Γ. r²SCAN's own gap is 1.87 eV, and direct."]}, "run_times": {"this_calculation": ["B3LYP single point with band energies (30 atoms, 18 k-points, bands at 3 k-points): 76 s on 32 vCPUs (AMD EPYC)."]}}